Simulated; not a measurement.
{"formula": "YPt", "space_group": "Pnma", "property": "relaxed structure and ground state", "method": {"name": "PBEsol", "program": "VASP 6.6.1", "in_general": "The crystal is relaxed with density functional theory in VASP, a plane-wave PAW code, using PBEsol, a GGA functional, with spin. DFT starts from a learned potential's guess (PET-MAD or PET-OMat) where that lies near the starting structure, and from the starting structure too where the guess goes far. A few collinear magnetic orders are tried wherever a moment survives, and the relaxation keeps the starting symmetry unless such an order lowers it. All this is at 0 K, for perfectly ordered crystals, without zero-point energy, spin–orbit coupling, a Hubbard U or long-range dispersion forces. VASP gives the energies, forces and stresses, and our own optimiser moves the atoms and the cell, with the stress corrected for the finite cutoff."}, "structure": {"cell": {"a": 6.955, "b": 4.476, "c": 5.502}, "sites": [["Y", "4c", 0.1838, 0.25, 0.1432], ["Pt", "4c", 0.0422, 0.25, 0.6541]], "relaxed_in": "PBEsol", "starting_structure": "a calculated one from the Materials Project", "before_relaxation": {"space_group": "Pnma", "cell": {"a": 7.046, "b": 4.514, "c": 5.552}, "sites": [["Y", "4c", 0.182, 0.25, 0.1396], ["Pt", "4c", 0.0428, 0.25, 0.6529]]}}, "values": {"volume_Å3_per_atom": 21.41, "density_g_per_cm3": 11.01, "formation_energy_eV_per_atom": -1.238, "band_gap_eV": 0.0, "magnetic_order": "none"}, "notes_on_the_results": {"notes": ["Relaxed YPt: space group Pnma, 8 atoms in the primitive cell, 21.41 Å³ per atom, 11.01 g/cm³", "Neighbours: Y has 7 Pt at 2.87 to 2.98 Å and 8 Y (4 at 3.66, 2 at 3.67 and 2 at 3.75 Å). Pt has 7 Y at 2.87 to 2.98 Å and 2 Pt at 2.87 Å.", "Formation energy: −1.238 eV per atom, from hcp Y (space group P6_3/mmc) and fcc Pt (space group Fm-3m).", "Magnetism: no moments. No lower state came from starting with parallel or opposed spins.", "Band gap (PBEsol): none, so it is a metal. The density of states at the Fermi level, averaged over about 0.1 eV, is 0.58 per eV per atom."]}, "run_times": {"this_calculation": ["VASP, PBEsol single point, 10 runs (8 atoms): from 38 s (36 k-points, spin-polarised, light settings) to 4.3 min (144 k-points, spin-polarised, light settings) on 16 vCPUs (AMD EPYC), summing to 18 min.", "The learned potential PET-OMat, finite-difference Hessian to precondition DFT's relaxation, 2 runs (8 atoms): 10 s each on 4 vCPUs (AMD EPYC).", "VASP, PBEsol relaxation, 2 runs (8 atoms): 5.2 min (240 k-points, 5 steps) and 7.3 min (120 k-points, 8 steps) on 16 vCPUs (AMD EPYC).", "VASP, PBEsol single point with band energies (8 atoms, 240 k-points, bands at 150 k-points): 1.9 min on 16 vCPUs (Intel Xeon).", "Together these used 8.6 vCPU-hours."]}}